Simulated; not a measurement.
{"formula": "Sr2CaLaIr", "space_group": "P4/mmm", "property": "orbital make-up of the electronic states", "method": {"name": "r²SCAN, with Löwdin's projections of the states", "program": "our DFT code", "known_error": "In our tests on 61 crystals, our DFT code and VASP agreed within 0.05 eV on a centre and 1 point on a share nine times in ten, but another choice of orbitals often changes a share by 10 to 60% of itself, and typically moves a centre by 0.1 eV, or by 0.3 for an early metal's d and 0.7 for a metal's p."}, "notes": ["Our DFT code projects the states on free atoms' orbitals, made orthogonal by Löwdin's method, and our own script averages over energy, so counts and shares are approximate.", "A shell's centre is the mean energy of the middle 80% of its filled states, over all its element's atoms, and its marks are the means around their 10% and 90% points. Its count includes its share of the bonds, so a formally empty shell has one too.", "Energies are from the Fermi level, and states are counted down to −12 eV, or −17 for La 5d. A shell may have gaps between its marks, so its centre is a mean and needn't be a level. Weight in a distant band can pull a mark far out, and the centre too.", "Densities of states are of both spins, and are converged to about 5%, except beside narrow peaks and in dips. Those at the Fermi level are averaged over about 0.1 eV, so beside a steep edge they take in its tail.", "The rest of the states lies in shells that aren't named, such as most elements' outer s, or in no orbital, as between the atoms. Most metals' empty p shells aren't projected on, so their neighbours' counts and shares take in part of that weight.", "The empty d shells of Sr and Ca are projected on for the shares, and not for the counts.", "The d shells of Sr, Ca and La are wide enough to take in part of the neighbours' states, so their weight in the filled states and at the Fermi level can be too high.", "The f shell of La is empty in the free atom, so its count is mixed in from other states, and its weight in the filled states and at the Fermi level depends much on the projection.", "These states are calculated without spin–orbit coupling, which would split Ir 5d."], "values": {"filled_shells": {"La 5d": {"electrons_per_atom": 2.3, "centre_eV": -1.69, "lower_mark_eV": -3.1, "upper_mark_eV": -0.2}, "La 4f": {"electrons_per_atom": 0.2, "centre_eV": -1.78, "lower_mark_eV": -2.5, "upper_mark_eV": -0.5}, "Ir 5d": {"electrons_per_atom": 8.4, "centre_eV": -2.19, "lower_mark_eV": -2.8, "upper_mark_eV": -1.4}}, "states_at_the_fermi_level_per_eV_per_atom": 0.7, "mean_states_per_eV_per_atom_in_ranges_from_the_fermi_level": {"−1.5 to 0 eV": 0.68, "−0.3 to 0 eV": 0.83, "0 to 0.3 eV": 0.59, "0 to 1.5 eV": 1.15}, "shares_at_the_fermi_level_percent": {"Sr 4d": 30, "La 5d": 25, "Ca 3d": 18, "Ir 5d": 4, "La 4f": 1, "the rest": 21}, "states_at_the_fermi_level_per_eV_per_atom_of_its_element": {"Sr 4d": 0.53, "Ca 3d": 0.61, "La 5d": 0.87, "La 4f": 0.041, "Ir 5d": 0.15}}, "structure": {"cell": {"a": 6.064, "c": 5.506}, "sites": [["Sr", "2e", 0, 0.5, 0.5], ["Ca", "1a", 0, 0, 0], ["La", "1c", 0.5, 0.5, 0], ["Ir", "1d", 0.5, 0.5, 0.5]], "relaxed_in": "r²SCAN", "starting_structure": "a calculated one from the Alexandria database"}, "ground_state": {"method": "r²SCAN", "program": "our DFT code", "energy_above_hull_meV_per_atom": 92, "magnetic_order": "none"}, "notes_on_the_results": {"notes": ["Within 1.5 eV of the Fermi level the density of states, per eV and atom and averaged over about 0.1 eV, is highest (2.09) at the upper end of that range. Within 1.5 eV of the Fermi level it is lowest (0.27) at −1.10 eV."]}, "run_times": {"this_property": ["Our DFT code, r²SCAN single point with density of states, 2 runs (5 atoms, 252 k-points, 1,452-point k-mesh for the density of states): 49 to 50 s each on 4 vCPUs (Intel Xeon).", "Of these, the runs added for the analysis of the shells (methods run: r²SCAN) used 3.3 vCPU-minutes.", "Of these, the runs added for the analysis of the Fermi level (methods run: r²SCAN) used 3.3 vCPU-minutes.", "A calculation may also rest on runs that weren't added for it."]}}